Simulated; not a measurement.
{"formula": "Ba3SrO4", "space_group": "Cmmm", "property": "point defect", "of": {"defect": "La on Ba's site", "site": ["Ba", "4f", 0.25, 0.25, 0.5]}, "method": {"name": "r²SCAN supercell at one k-point, searched from several starting structures in PBEsol, relaxed in VASP, given its energies by single points in our DFT code, corrected for its size, and set against HSE06's band edges", "program": "VASP 6.6.1 for the supercells' structures, with our DFT code for their energies, our DFT code for the band edges and the permittivity, and pydefect 0.10.1 for the correction", "known_error": "Twenty donors' levels were 0.15 eV from measured ones on average, but the seven deeper than 0.1 eV were 0.4 off and the worst 1.4; formation energies were 0.5 eV off for Schottky and Frenkel pairs, nearly all in halides, and a like calculation of neutral oxygen vacancies was 0.8 eV off. All those tests but the oxygen vacancies' had VASP's energies for the supercells, and not our DFT code's. The cells weren't relaxed again in our DFT code, which would usually change the energies only slightly."}, "notes": ["The remaining notes are on the crystal's structure and ground state.", "The gap in r²SCAN is typically 20 to 30% too narrow, by our tests."], "caution": "Some of these results are doubtful; see the notes after them.", "structure": {"cell": {"a": 7.719, "b": 10.903, "c": 3.853}, "sites": [["Ba", "2a", 0, 0, 0], ["Ba", "4f", 0.25, 0.25, 0.5], ["Sr", "2b", 0.5, 0, 0], ["O", "4h", 0.2595, 0, 0.5], ["O", "4i", 0, 0.2559, 0]], "relaxed_in": "r²SCAN", "starting_structure": "a calculated one from the Alexandria database"}, "values": {"host_band_gap_eV": 3.4, "stable_charges": [1, 0], "further_charges_may_be_stable": true, "transition_levels": [{"charges": "+1/0", "above_valence_band_eV": 3.4, "below_conduction_band_eV": 0.0, "kind": "shallow donor"}], "formation_energy_with_fermi_level_at_valence_band_top_eV": {"+1": -3.4, "0": -0.01}, "formation_energy_with_fermi_level_in_mid_gap_eV": -1.7, "growth_for_these_energies": {"favours_the_defect": "most", "chemical_potentials_from_elements_at_0_K_eV": {"La": -1.06, "Ba": -0.06}, "in_equilibrium_with": ["the phases into which the crystal would decompose, in its place", "solid BaO from the Materials Project", "solid Ba₂O from our own calculations", "solid BaLa₂O₄ from the Materials Project"]}}, "ground_state": {"method": "r²SCAN", "program": "our DFT code", "energy_above_hull_meV_per_atom": 24, "magnetic_order": "none"}, "notes_on_the_results": {"notes": ["Charges from +1 to −1 were calculated, in a supercell of 48 atoms whose images lie 10.2 Å apart. There, at one mean-value k-point, away from Γ, VASP relaxed ten defect structures with PBEsol, and then, with r²SCAN, the best at each charge that the defect held. A relaxation stops, often at its first step in the second functional, once it is predicted to gain under 4 meV more in the first or 8 meV in the second, and that gain is counted. One that runs out of steps may have up to 50 meV left. The size correction (after Kumagai and Oba) uses a static permittivity of 49 to 64 by axis. Of two sites it is on the one that is lowest at a charge of +1, by 0.36 eV in PBEsol. Its other charges were started only there, and on another site its levels may differ.", "Aligned by the mean electrostatic potential, HSE06's valence-band top lies 0.73 eV below r²SCAN's, and its conduction-band bottom 0.31 eV above r²SCAN's, whose gap is 2.36 eV with the supercell's settings. Unless it is said below, a deep level stays put while those edges move, so its depth changes by that edge's shift.", "The formation energies and levels are from single points in our DFT code with r²SCAN, at the same k-point, on the structures that VASP relaxed: the perfect cell's and the defect's at a charge of +1. The elements' energies are our DFT code's too, as the chemical potentials are. The structures, the spins, the orbitals that decide which states count and the band masses are VASP's. So are r²SCAN's own gap and band edges above.", "The level (+1/0) is shallow: no deeper state of its electron was found by a search that began in PBEsol, and a hydrogen-like model with a calculated band mass of 0.5 free-electron masses binds it by under 0.01 eV.", "At a charge of +1, it has 6 O at 2.46 to 2.53 Å, where Ba had 6 O at 2.73 Å.", "These energies put the crystal 24 meV per atom above its competing phases of other formulas, which is within the functional's error, so it is taken as level with them, which narrows the chemical potentials' range or fixes them.", "Where La has a partly filled d or f shell, its levels are less sure, since r²SCAN misplaces such a shell. At a charge of −1 the extra electrons spread widely from each of the search's usual starting structures that settled in PBEsol, whose conduction band lies too low. So three distorted starting structures were relaxed again at a k-point where that band lies 0.61 eV higher. None gave a settled structure with those electrons localised in the gap. A DX centre isn't ruled out.", "O₂ is taken as no richer than at 1000 K and 1 bar, and all else is at 0 K. When neutral it costs about nothing, so it mixes freely with the host.", "Only the nearest neighbours are listed, so longer bonds may be left out. HSE06 often makes so wide a gap too narrow, by a few tenths of an eV or, in the widest, by over 2 eV, so levels may lie further from one edge or both than is given, and one just inside the true gap may be missed. The edges' error also passes into the formation energies of charged states, and of those with a shallow or localised carrier."]}, "run_times": {"this_property": ["Our DFT code, r²SCAN single point (8 atoms, 54 k-points): 5 s on 4 vCPUs (AMD EPYC).", "Our DFT code, HSE06 single point with band energies (8 atoms, 54 k-points, bands at 1 k-point): 27 s on 16 vCPUs (AMD EPYC).", "Our DFT code, r²SCAN single point with band energies (8 atoms, 128 k-points, bands at 4 k-points): 7 s on 4 vCPUs (AMD EPYC).", "Our DFT code, r²SCAN DFPT Γ-point phonons, permittivity and Born charges with their ground state (8 atoms, 96 k-points, further k-points of its own for the field's response): 20 s on 16 vCPUs (AMD EPYC).", "pydefect, finite-size charge corrections, 9 runs: 2 s each on 4 vCPUs (AMD EPYC), summing to 18 s.", "Our DFT code, r²SCAN single point, 2 runs (48 atoms, 1 k-point): 28 s and 30 s (charged cell) on 4 vCPUs (Intel Xeon).", "Its runs, timed or not, include those on the perfect crystal, and any on an element, but not those behind its hull of competing phases."]}}